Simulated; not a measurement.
{"formula": "KNaZrS3", "space_group": "C2/c", "property": "effective masses", "method": {"name": "r²SCAN+rVV10 without spin–orbit coupling or phonons, as the bare bands' conductivity masses, averaged over each edge's carriers at 300 K", "program": "The DFT code and BoltzTraP2 26.3.1", "known_error": "In our tests against HSE06 with spin–orbit coupling, r²SCAN's mean masses were 8% off for the electrons of 12 semiconductors and 13% off for the holes of nine, which were mostly too light."}, "notes": ["A carrier's mass is the harmonic mean over directions.", "The distance to the next band is the least at one k-point, among the states within 0.1 eV of the edge.", "Coordinates of k are in the reciprocal axes of the conventional cell.", "The remaining notes are on the crystal's structure and ground state.", "The gap in r²SCAN+rVV10 is typically 20 to 30% too narrow, by our tests."], "structure": {"cell": {"a": 6.92, "b": 13.68, "c": 6.751, "beta": 103.06}, "sites": [["K", "4e", 0, 0.2468, 0.25], ["Na", "4e", 0, 0.924, 0.25], ["Zr", "4e", 0, 0.555, 0.25], ["S", "4e", 0, 0.728, 0.25], ["S", "8f", 0.234, 0.4543, 0.5015]], "relaxed_in": "r²SCAN+rVV10", "starting_structure": "a calculated one, made by putting other elements into a structure from the Materials Project or the Crystallography Open Database and relaxing it with the learned potential PET-OMat"}, "values": {"electron_mass_mₑ": 1.3, "electron_masses_by_direction_mₑ": {"at 6° from [10−1]": 0.74, "at 4° from [101]": 1.8, "along b": 2.4}, "electron_density_of_states_mass_mₑ": 2.2, "effective_density_of_conduction_states_at_300_K_per_cm3": 7.9e+19, "conduction_bottom_at": "near k = (0.22, 0.97, 0.28)", "distance_to_the_next_conduction_band_eV": 0.5, "hole_mass_mₑ": 1.3, "hole_masses_by_direction_mₑ": {"at 6° from [10−1]": 0.95, "at 4° from [101]": 1.3, "along b": 2.0}, "hole_density_of_states_mass_mₑ": 1.3, "effective_density_of_valence_states_at_300_K_per_cm3": 3.8e+19, "valence_top_at": "Γ", "distance_to_the_next_valence_band_eV": 0.01}, "ground_state": {"method": "r²SCAN+rVV10", "program": "dft", "energy_above_hull_meV_per_atom": 57, "magnetic_order": "none"}, "run_times": {"this_property": ["r²SCAN+rVV10 single point with band energies, 6 runs (12 atoms, 36 k-points): from 4 s (bands at 63 k-points) to 24 s (bands at 249 k-points) on 16 vCPUs, summing to 73 s.", "r²SCAN+rVV10 single point with band energies (12 atoms, 36 k-points, bands at 1 k-point): 10 s on 4 vCPUs (Intel Xeon).", "BoltzTraP2, band interpolation and Boltzmann transport (12 atoms, 6 bands, 596 irreducible k-points): 22 s on 4 vCPUs (AMD EPYC).", "Together these used 22 vCPU-minutes."]}}